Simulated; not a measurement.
{"formula": "CsTlMgBr6", "space_group": "P312", "property": "electric field gradients and quadrupole couplings", "method": {"name": "r²SCAN+rVV10", "program": "dft", "known_error": "In our tests on 74 crystals, 83 quadrupole couplings of various elements lay typically 10% from the measured ones, and within 25% four times in five, though small ones can be far off."}, "notes": ["The gradients are for atoms at rest. Vzz is the tensor's principal value of largest size. A coupling is the size of eQVzz/h, for the isotope's tabulated quadrupole moment Q (Stone, IAEA, INDC(NDS)-0833, 2021).", "Spin–orbit coupling is left out, which can move the gradients at and beside Tl. In our tests it moved some heavy elements' by next to nothing, and Bi's in Bi₂Se₃ by over half.", "We haven't compared a gradient at Tl with measurement, so the known error doesn't cover it.", "The remaining notes are on the crystal's structure and ground state.", "The gap of a halide in r²SCAN+rVV10 is typically 25 to 35% too narrow, by our tests.", "With spin–orbit coupling a gap in r²SCAN+rVV10 is usually too narrow, so it needn't be nearer the real one than the gap without."], "structure": {"cell": {"a": 6.959, "c": 8.138}, "sites": [["Cs", "1a", 0, 0, 0], ["Tl", "1d", "1/3", "2/3", 0.5], ["Mg", "1f", "2/3", "1/3", 0.5], ["Br", "6l", 0.3705, 0.0101, 0.307]], "relaxed_in": "r²SCAN+rVV10", "starting_structure": "a calculated one from the Alexandria database"}, "values": {"sites": {"Cs": {"Vzz_1e21_V_per_m2": -6.03, "asymmetry": 0.0, "isotope": "133Cs", "quadrupole_coupling_size_MHz": 0.5, "highest_NQR_line_MHz": 0.107}, "Tl": {"Vzz_1e21_V_per_m2": 0.26, "asymmetry": 0.0}, "Mg": {"Vzz_1e21_V_per_m2": -0.068, "asymmetry": 0.0, "isotope": "25Mg", "quadrupole_coupling_size_MHz": 0.325, "highest_NQR_line_MHz": 0.097}, "Br": {"Vzz_1e21_V_per_m2": 24.2, "asymmetry": 0.74, "Vzz_axis": "towards a neighbouring Tl", "isotope": "79Br", "quadrupole_coupling_size_MHz": 181, "highest_NQR_line_MHz": 98.1}}}, "ground_state": {"method": "r²SCAN+rVV10", "program": "dft", "energy_above_hull_meV_per_atom": 47, "magnetic_order": "none"}, "notes_on_the_results": {"notes": ["By Löwdin's projections, Br's p orbital along the axis of Vzz holds 1.65 electrons, and the two across it 1.90 each on average. These counts move charge from anions to cations, so they compare only between sites with like neighbours, and to about 0.03 electron. In our tests such counts followed large changes of a gradient, but not always those of about 10%."]}, "run_times": {"this_property": ["r²SCAN+rVV10 single point with electric field gradients (9 atoms, 150 k-points): 33 s on 4 vCPUs (Intel Xeon).", "r²SCAN+rVV10 single point (9 atoms, 150 k-points): 38 s on 4 vCPUs (Intel Xeon).", "Together these used 4.7 vCPU-minutes."]}}